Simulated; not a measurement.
{"formula": "Hf4AuZnN2", "space_group": "P-6m2", "property": "Mössbauer parameters", "of": {"nucleus": "197Au"}, "method": {"name": "r²SCAN", "program": "dft", "known_error": "Those of linear gold(I) were 11 to 38% too small, and those of square-planar gold(III) up to 1.9 mm/s off, most of all where the measured one is near zero."}, "notes": ["Spin–orbit coupling is left out, which can move the gradients at and beside Hf and Au. In our tests it moved some heavy elements' by next to nothing, and Bi's in Bi₂Se₃ by over half.", "The line was fitted to shifts from −1.47 to +2.45 mm/s, so one outside that range may be further off."], "values": {"sites": {"Au": {"isomer_shift_mm_per_s": null, "quadrupole_splitting_mm_per_s": -6.1, "Vzz_1e21_V_per_m2": -57.5, "asymmetry": 0, "Vzz_axis": "along c"}}}, "structure": {"cell": {"a": 3.234, "c": 13.858}, "sites": [["Hf", "2g", 0, 0, 0.3407], ["Hf", "2h", "1/3", "2/3", 0.1616], ["Au", "1a", 0, 0, 0], ["Zn", "1d", "1/3", "2/3", 0.5], ["N", "2i", "2/3", "1/3", 0.2511]], "relaxed_in": "r²SCAN", "starting_structure": "a calculated one from the Open Quantum Materials Database"}, "ground_state": {"method": "r²SCAN", "program": "dft", "energy_above_hull_meV_per_atom": 103, "magnetic_order": "none"}, "notes_on_the_results": {"notes": ["The parameters are for atoms at rest. Velocities are for the γ ray of 77.3 keV. The splitting has the sign of eQVzz, for the ground level's tabulated quadrupole moment Q of +547 mb (Stone, IAEA, INDC(NDS)-0833, 2021).", "At Au the isomer shift comes out as +5.14 mm/s.", "By Löwdin's projections in the DFT code, Au's d orbitals hold 9.53 electrons, and dxy + dx²−y² − (dxz + dyz)/2 − dz² is +0.10, with z along the axis of Vzz. These counts move charge from anions to cations, so they compare only between sites with like neighbours, and to about 0.03 electron. A positive imbalance makes Vzz more positive, but uneven p orbitals, which aren't counted, often outweigh it.", "The isomer shift is against a source in Pt, from the density at the nucleus by a straight line that is fitted to the measured shifts of 12 sites. It misses those by nearly a fifth of their range, so the shift isn't given as a value."]}, "run_times": {"this_property": ["r²SCAN single point with electric field gradients (8 atoms, 3,750 k-points): 87 s on 4 vCPUs (Intel Xeon).", "r²SCAN single point with electric field gradients on a coarser k-mesh as a check (8 atoms, 2,000 k-points): 50 s on 4 vCPUs (Intel Xeon).", "r²SCAN single point (8 atoms, 900 k-points): 1.7 min on 4 vCPUs (Intel Xeon).", "Together these used 16 vCPU-minutes."]}}